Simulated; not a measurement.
{"material": "amorphous SiO₂/largely crystalline HfO₂ with an oxide layer of 50% P and 50% U", "family": "dipole layers between amorphous silica and largely crystalline hafnia", "design": {"dopant": "U", "codopant": "P", "share": 50}, "added_cations_1e14_per_cm2": {"P": 3.63, "U": 3.63}, "method": "Learned potentials made this structure. NEP89 quenched the two films, and PET-MAD relaxed them, and then, with every mass set to 25 u, melted the middle of the stack at 5000 K, held it at 3200 K for 4.5 ps, cooled it to 1400 K in 9 ps and then to 100 K, and relaxed it. r²SCAN at 500 eV (PAW, Γ point, dipole correction) then relaxed it for up to 12 steps, towards 0.12 eV/Å. Atoms tagged 0 stayed where the potentials put them, and those tagged 2 moved as one body. The undoped stacks' and crystalline oxides' values were calculated beforehand in the DFT code, with the same PAW files. A threshold shift is the vacuum step of a blank, which is the same stack with a layer of HfO₂, less this stack's. In trials with P alone, no chain of bonds joined the silica to the hafnia in 3 of 16 cells. The shift of such a cell is that of two separate faces with the oxide between them, and not of a bonded gate stack.", "check_against_measurements": "This method missed its check: for six elements, differences between mean shifts were 0.32 V off, where 0.25 was allowed and predicting no change gives 0.44. That supports a large change's direction, and not its size. The other quantities are unchecked. No measured shift was compared for P. No measured shift was compared for U.", "limits": "There is no silicon channel, gate metal or fixed charge, and the layer was put at the interface by hand. The potentials have no explicit long-range electrostatics. PET-MAD's energies favour large dipoles more than r²SCAN's do, so it probably exaggerates differences between layers. The slab's free faces can set its gap. The melt's height is fixed by an assumed volume for each oxide, which the added thickness mostly repeats.", "note": "This is one small glass. Its step scatters from glass to glass by 0.6 to 1.2 V, depending on the layer, so only the mean of many is a prediction. A state's shares are as the DFT code divides it among the atoms, and another division would give other shares.", "zero_of_the_shifts": "The blank only adds HfO₂ to HfO₂, which should shift nothing, yet its vacuum step lies 0.26 ± 0.05 V from that of the stack with no layer, for an unknown cause. So the zero of these shifts is unsure by about that much, and those from the blank were mostly more negative than the measured ones.", "threshold_shift_of_all_cells_V": {"mean": -0.467, "standard_error": 0.073, "cells": 119, "mean_from_the_stack_with_no_layer": -0.19}, "left_out_of_the_mean_because": "the gap was under 0.2 eV", "r2SCAN": {"vacuum_step_hafnia_less_silica_eV": -2.461, "slab_gap_eV": 0.031, "highest_filled_state_shares": {"O": 0.94, "Si": 0.05, "Hf": 0.0, "U": 0.01, "P": 0.0}, "lowest_empty_state_shares": {"O": 0.1, "Si": 0.0, "Hf": 0.0, "U": 0.9, "P": 0.0}, "threshold_shift_V": 0.838, "largest_force_left_eV_per_angstrom": 0.299, "dopants": {"P": {"effective_coordination_number": 3.97, "oxygen_bond_angstrom": 1.534, "share_of_its_oxygens_on_Si": 0.12, "share_of_its_oxygens_on_Hf": 0.69}, "U": {"effective_coordination_number": 4.43, "oxygen_bond_angstrom": 2.006, "share_of_its_oxygens_on_Si": 0.32, "share_of_its_oxygens_on_Hf": 0.37}}, "Si_O_Si_bridges": 43, "oxygens_on_one_Si": 10, "O_O_bonds": 0}, "structure_from_the_learned_potentials": {"cell_angstrom": [10.5, 10.5, 30.0], "elements": "O Si O Si O O O Si Si Si Si O O O O O O O Si O O O O O O O O Si Si O O O Si Si Si Si O O O O O Si O Si Si O O Si O O O Si Si Si O O Si O O O O O O O O O O Si Si O O Si O O O O Hf O Hf O Hf O O O O O O O Hf O O O O Hf O Hf Hf Hf Hf Hf O O O O O O O O Hf Hf O O O O O O O O Hf Hf O O Hf O Hf O O Hf O Hf O Hf O O Hf O Hf O Hf Hf O Hf O O O U O O O P O U O U O O O O O O P O O O P O O O O O O U P O", "tags": "111000110111011110001100110111010010110011110001111000000001000001000001122112111111121221121221221122221211112111222112122222222112112122121122111111111111111111111111111111", "positions_angstrom": [[10.092, 3.776, 10.88], [2.219, 4.426, 13.463], [6.238, 2.67, 9.468], [8.991, 2.382, 6.162], [5.299, 9.043, 7.061], [9.316, 6.219, 5.076], [3.09, 3.573, 12.368], [8.717, 0.897, 11.578], [4.609, 7.704, 7.644], [1.926, 6.948, 11.916], [6.136, 0.838, 13.165], [3.275, 1.936, 10.332], [9.418, 9.768, 7.424], [9.105, 2.026, 12.737], [7.205, 5.322, 9.624], [3.34, 7.245, 11.23], [4.068, 5.264, 9.546], [3.86, 3.095, 7.95], [1.38, 1.75, 6.521], [6.755, 5.609, 5.069], [2.269, 6.056, 13.254], [4.82, 7.712, 9.242], [10.026, 8.776, 5.075], [5.055, 3.831, 5.81], [8.491, 6.06, 11.789], [8.43, 1.3, 10.041], [8.08, 2.36, 7.516], [4.511, 6.593, 10.364], [0.468, 4.844, 10.015], [1.181, 8.398, 11.951], [10.437, 7.407, 7.274], [7.345, 0.272, 12.263], [5.292, 5.45, 5.742], [2.692, 6.386, 6.093], [2.649, 0.879, 9.246], [8.342, 5.941, 8.702], [5.694, 6.242, 11.425], [9.864, 5.604, 9.152], [0.071, 2.704, 6.435], [8.96, 0.892, 5.458], [1.017, 5.943, 11.061], [3.692, 2.155, 11.862], [0.629, 4.016, 13.344], [0.584, 9.456, 10.843], [9.948, 10.167, 5.926], [8.339, 5.241, 7.261], [8.464, 3.611, 5.243], [7.32, 1.709, 8.841], [9.96, 10.35, 11.603], [1.738, 10.351, 10.125], [5.245, 1.954, 12.351], [4.161, 2.634, 6.428], [5.199, 0.071, 7.576], [8.218, 5.172, 5.642], [0.951, 0.298, 5.923], [2.693, 2.35, 5.756], [10.4, 7.28, 5.643], [2.547, 5.174, 7.186], [3.906, 0.121, 8.555], [10.364, 8.626, 9.658], [8.208, 7.57, 8.543], [5.4, 6.366, 7.109], [3.919, 6.022, 5.059], [6.625, 0.3, 8.284], [1.715, 1.569, 8.085], [1.735, 4.159, 9.299], [4.995, 1.237, 6.45], [9.597, 8.398, 8.274], [3.162, 4.442, 8.514], [3.12, 7.67, 6.987], [1.366, 6.71, 5.242], [7.08, 5.441, 11.226], [2.734, 3.08, 20.632], [1.776, 9.814, 24.937], [1.776, 6.316, 24.941], [7.236, 4.039, 12.07], [4.12, 4.504, 20.903], [1.774, 2.814, 24.937], [5.778, 1.209, 16.884], [0.053, 6.393, 21.199], [9.313, 0.922, 20.872], [7.83, 4.47, 19.539], [9.935, 2.737, 16.794], [5.288, 2.838, 21.304], [7.469, 2.325, 17.026], [4.181, 4.566, 22.928], [3.964, 1.37, 14.794], [9.43, 4.572, 22.926], [2.926, 8.065, 24.513], [5.305, 10.095, 21.157], [0.176, 9.709, 21.156], [9.434, 8.064, 22.928], [9.819, 8.671, 18.809], [2.923, 1.064, 24.51], [6.701, 1.067, 23.124], [6.522, 6.197, 19.609], [0.34, 9.814, 23.408], [5.591, 6.316, 23.412], [9.19, 8.035, 20.813], [1.197, 9.801, 19.268], [9.427, 1.071, 22.925], [1.456, 4.566, 23.123], [9.467, 9.818, 24.876], [9.465, 2.818, 24.877], [4.671, 7.211, 18.969], [9.468, 6.316, 24.883], [3.746, 0.444, 17.108], [8.068, 6.399, 20.983], [6.674, 10.19, 19.678], [9.423, 4.778, 20.814], [6.705, 4.567, 23.122], [10.359, 2.82, 21.236], [7.734, 1.363, 19.889], [5.521, 5.997, 21.258], [4.177, 1.066, 22.927], [7.028, 6.316, 24.94], [4.218, 9.817, 24.885], [9.066, 10.474, 15.898], [2.378, 4.786, 16.702], [8.172, 1.066, 24.509], [5.268, 1.088, 18.989], [4.218, 6.313, 24.881], [8.177, 8.065, 24.511], [1.46, 8.065, 23.121], [2.923, 4.564, 24.511], [7.024, 2.818, 24.938], [6.708, 8.064, 23.123], [5.587, 2.817, 23.411], [7.026, 9.814, 24.938], [4.186, 1.238, 20.705], [10.333, 4.186, 19.047], [5.588, 9.815, 23.412], [2.402, 6.367, 18.036], [7.353, 8.046, 19.165], [0.338, 2.816, 23.408], [4.993, 3.076, 16.977], [8.175, 4.566, 24.511], [1.452, 1.065, 23.121], [8.601, 3.945, 17.715], [0.34, 6.317, 23.412], [2.095, 3.04, 17.65], [1.184, 2.661, 19.431], [4.182, 8.071, 22.93], [4.214, 2.815, 24.88], [6.705, 5.035, 17.341], [9.221, 4.258, 12.693], [2.933, 0.846, 12.608], [6.922, 10.154, 17.6], [7.304, 8.033, 16.009], [9.953, 6.258, 15.666], [10.052, 7.777, 15.923], [8.893, 1.752, 15.3], [2.506, 8.341, 19.528], [2.184, 0.956, 16.189], [9.359, 5.939, 14.322], [8.114, 9.703, 21.101], [10.464, 1.066, 19.225], [2.719, 9.77, 14.587], [2.912, 6.04, 20.397], [0.838, 5.651, 15.832], [3.17, 6.992, 19.212], [5.001, 10.1, 13.377], [5.012, 4.569, 18.99], [1.177, 10.087, 17.297], [5.281, 4.495, 17.438], [2.436, 0.766, 19.779], [0.83, 1.406, 15.007], [8.494, 3.518, 14.761], [4.335, 5.386, 16.668], [2.72, 3.995, 14.924], [9.093, 5.757, 16.876], [8.498, 8.594, 17.195], [3.632, 0.19, 13.834], [6.649, 1.178, 14.699]]}, "structure_after_r2SCAN": {"cell_angstrom": [10.5, 10.5, 30.0], "elements": "O Si O Si O O O Si Si Si Si O O O O O O O Si O O O O O O O O Si Si O O O Si Si Si Si O O O O O Si O Si Si O O Si O O O Si Si Si O O Si O O O O O O O O O O Si Si O O Si O O O O Hf O Hf O Hf O O O O O O O Hf O O O O Hf O Hf Hf Hf Hf Hf O O O O O O O O Hf Hf O O O O O O O O Hf Hf O O Hf O Hf O O Hf O Hf O Hf O O Hf O Hf O Hf Hf O Hf O O O U O O O P O U O U O O O O O O P O O O P O O O O O O U P O", "tags": "111000110111011110001100110111010010110011110001111000000001000001000001122112111111121221121221221122221211112111222112122222222112112122121122111111111111111111111111111111", "positions_angstrom": [[10.054, 3.739, 10.866], [2.058, 4.398, 13.486], [6.29, 2.625, 9.525], [8.991, 2.382, 6.162], [5.299, 9.043, 7.061], [9.316, 6.219, 5.076], [3.022, 3.639, 12.399], [8.687, 0.829, 11.447], [4.609, 7.704, 7.644], [1.855, 6.904, 11.958], [6.092, 0.76, 12.847], [3.144, 1.891, 10.409], [9.418, 9.768, 7.424], [8.93, 1.966, 12.632], [7.148, 5.33, 9.562], [3.272, 7.154, 11.267], [4.081, 5.241, 9.553], [3.86, 3.095, 7.95], [1.38, 1.75, 6.521], [6.755, 5.609, 5.069], [2.139, 6.032, 13.333], [4.744, 7.722, 9.253], [10.026, 8.776, 5.075], [5.055, 3.831, 5.81], [8.446, 5.987, 11.706], [8.543, 1.266, 9.911], [8.08, 2.36, 7.516], [4.456, 6.59, 10.362], [0.448, 4.821, 10.019], [1.147, 8.369, 11.974], [10.437, 7.407, 7.274], [7.237, 0.155, 11.904], [5.292, 5.45, 5.742], [2.692, 6.386, 6.093], [2.625, 0.847, 9.243], [8.342, 5.941, 8.702], [5.662, 6.28, 11.408], [9.853, 5.594, 9.165], [0.071, 2.704, 6.435], [8.96, 0.892, 5.458], [0.94, 5.888, 11.128], [3.597, 2.2, 11.905], [0.478, 3.979, 13.333], [0.574, 9.417, 10.841], [9.948, 10.167, 5.926], [8.339, 5.241, 7.261], [8.464, 3.611, 5.243], [7.345, 1.693, 8.82], [9.95, 10.32, 11.587], [1.744, 10.287, 10.125], [5.176, 1.948, 12.222], [4.161, 2.634, 6.428], [5.199, 0.071, 7.576], [8.218, 5.172, 5.642], [0.951, 0.298, 5.923], [2.693, 2.35, 5.756], [10.4, 7.28, 5.643], [2.547, 5.174, 7.186], [3.906, 0.121, 8.555], [10.362, 8.581, 9.665], [8.208, 7.57, 8.543], [5.4, 6.366, 7.109], [3.919, 6.022, 5.059], [6.625, 0.3, 8.284], [1.715, 1.569, 8.085], [1.738, 4.175, 9.318], [4.995, 1.237, 6.45], [9.597, 8.398, 8.274], [3.162, 4.442, 8.514], [3.12, 7.67, 6.987], [1.366, 6.71, 5.242], [7.002, 5.436, 11.152], [2.189, 3.178, 20.585], [1.195, 9.886, 24.94], [1.196, 6.388, 24.944], [7.114, 4.022, 11.983], [3.566, 4.59, 20.915], [1.193, 2.885, 24.94], [5.23, 1.284, 17.049], [-0.5, 6.455, 21.189], [8.764, 0.979, 20.865], [7.294, 4.537, 19.537], [9.449, 2.78, 16.77], [4.72, 2.912, 21.31], [6.958, 2.373, 16.917], [3.6, 4.638, 22.931], [4.221, 1.197, 15.089], [8.85, 4.644, 22.929], [2.346, 8.136, 24.516], [4.735, 10.162, 21.175], [-0.38, 9.783, 21.144], [8.853, 8.136, 22.931], [9.31, 8.748, 18.799], [2.342, 1.136, 24.513], [6.121, 1.138, 23.127], [5.992, 6.274, 19.635], [-0.24, 9.886, 23.411], [5.011, 6.388, 23.415], [8.647, 8.101, 20.795], [0.629, 9.88, 19.221], [8.846, 1.142, 22.928], [0.875, 4.638, 23.126], [8.886, 9.89, 24.879], [8.884, 2.89, 24.88], [4.138, 7.319, 18.995], [8.888, 6.388, 24.886], [3.153, 0.602, 17.241], [7.527, 6.458, 21.002], [6.121, 10.198, 19.722], [8.88, 4.842, 20.816], [6.125, 4.639, 23.125], [9.814, 2.877, 21.235], [7.192, 1.382, 19.851], [4.981, 6.064, 21.27], [3.596, 1.137, 22.93], [6.447, 6.387, 24.943], [3.637, 9.889, 24.888], [8.614, 10.494, 16.121], [1.938, 4.797, 16.699], [7.592, 1.138, 24.512], [4.721, 1.158, 19.048], [3.637, 6.385, 24.884], [7.596, 8.137, 24.515], [0.88, 8.137, 23.124], [2.342, 4.635, 24.514], [6.444, 2.89, 24.942], [6.127, 8.136, 23.126], [5.007, 2.889, 23.414], [6.446, 9.886, 24.941], [3.607, 1.312, 20.745], [9.771, 4.216, 19.039], [5.008, 9.886, 23.415], [1.926, 6.308, 18.087], [6.851, 8.098, 19.18], [-0.243, 2.888, 23.411], [4.467, 3.176, 17.056], [7.594, 4.638, 24.514], [0.871, 1.137, 23.124], [8.068, 3.975, 17.713], [-0.241, 6.389, 23.415], [1.557, 3.063, 17.622], [0.636, 2.705, 19.413], [3.602, 8.143, 22.933], [3.634, 2.887, 24.883], [6.215, 5.111, 17.35], [9.079, 4.183, 12.629], [2.896, 1.081, 12.951], [6.34, 10.178, 17.628], [6.805, 8.072, 15.958], [9.525, 6.246, 15.624], [9.56, 7.755, 15.928], [8.501, 1.754, 15.292], [1.925, 8.401, 19.417], [1.775, 1.024, 16.109], [9.056, 5.925, 14.24], [7.556, 9.759, 21.124], [9.9, 1.128, 19.205], [2.698, 9.823, 14.659], [2.39, 6.171, 20.457], [0.426, 5.667, 15.838], [2.642, 7.056, 19.225], [4.916, 10.101, 13.26], [4.489, 4.695, 19.001], [0.718, 10.252, 17.242], [4.785, 4.603, 17.454], [1.859, 0.826, 19.837], [0.412, 1.334, 14.933], [8.193, 3.504, 14.607], [3.87, 5.492, 16.649], [2.412, 3.879, 14.975], [8.62, 5.686, 16.767], [7.982, 8.676, 17.144], [3.694, 0.226, 13.994], [6.761, 1.105, 14.29]]}, "run_times": ["melt and quench of 2 cells with the learned potential PET-MAD, 64 runs (174 atoms): 2,369 to 5,615 s each on 4 vCPUs (AMD EPYC, Intel Xeon).", "r²SCAN relaxation, 128 runs (174 atoms): 483 to 8,116 s each on 16 vCPUs (AMD EPYC, Intel Xeon).", "HSE06 single point, 4 runs (174 atoms): 619 to 844 s each on 16 vCPUs (AMD EPYC)."]}